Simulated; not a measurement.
{"formula": "Na2BeSiO4", "space_group": "P2_1/c", "property": "point defect", "of": {"defect": "Si on Be's site"}, "method": {"name": "HSE06 supercell at one k-point, with the atoms held where r²SCAN left them after a search in PBEsol, and corrected for its size", "program": "VASP 6.6.1, with our DFT code for the band gap and the permittivities, and pydefect 0.10.1 for the correction"}, "notes": ["Charges from +2 to 0 were calculated, in a supercell of 128 atoms whose images lie 12.1 Å apart. There, at one mean-value k-point, away from Γ, VASP relaxed twelve defect structures with PBEsol, and then, with r²SCAN, the best at each charge that the defect held. A relaxation stops, often at its first step in the second functional, once it is predicted to gain under 4 meV more in the first or 8 meV in the second, and that gain is counted. One that runs out of steps may have up to 50 meV left. The size correction (after Kumagai and Oba) uses a static permittivity of 4.8 to 7.7 by axis.", "Only the nearest neighbours are listed, so longer bonds may be left out.", "The remaining notes are on the crystal's structure and ground state.", "The gap in r²SCAN is typically 20 to 30% too narrow, by our tests."], "caution": "Some of these results are doubtful; see the notes after them.", "values": {"host_band_gap_eV": 6.53, "stable_charges": [2, 0], "further_charges_may_be_stable": true, "transition_levels": [{"charges": "+2/0", "above_valence_band_eV": 4.58, "below_conduction_band_eV": 1.95}]}, "structure": {"cell": {"a": 7.023, "b": 4.938, "c": 9.896, "beta": 90.03}, "sites": [["Na", "4e", 0.0015, 0.2097, 0.1102], ["Na", "4e", 0.2642, 0.6837, 0.1397], ["Be", "4e", 0.499, 0.6582, 0.412], ["Si", "4e", 0.278, 0.156, 0.3419], ["O", "4e", 0.0605, 0.2354, 0.3756], ["O", "4e", 0.3143, 0.6635, 0.8787], ["O", "4e", 0.3174, 0.207, 0.1807], ["O", "4e", 0.4385, 0.168, 0.9254]], "relaxed_in": "r²SCAN", "starting_structure": "a calculated one from the Materials Project"}, "ground_state": {"method": "r²SCAN", "program": "our DFT code", "energy_above_hull_meV_per_atom": 0, "magnetic_order": "none"}, "notes_on_the_results": {"notes": ["VASP then ran HSE06 on three of the defect's structures and on the perfect cell, with the atoms held. Those are the states that were stable in r²SCAN or might become so, and the hybrid hasn't tested any other charge. The valence-band top is the perfect cell's highest level, moved by r²SCAN's step from its k-point to the true top, and the gap of 6.5 eV is HSE06's by our DFT code.", "As the Fermi level rises through the gap, the defect's charge goes from +2 to 0. (+2/0) lies 4.58 eV above the valence-band top and 1.95 eV below the conduction-band bottom. It takes more than one electron at once (negative U), and there the charge +1 lies 0.17 eV higher. No negative state was found to be stable in the gap.", "Counting from the valence-band top, the study from r²SCAN's energies, in the same gap, has (+2/0) at 4.56 eV.", "At a charge of +2, it has 4 O at 1.60 to 1.64 Å, where Be had 4 O at 1.60 to 1.67 Å. At a charge of 0, it has 3 O at 1.66 to 1.76 Å, where Be had 4 O at 1.60 to 1.67 Å (of which 1 O is now 2.88 Å away), and lies 0.9 Å off the site.", "No run was made at a negative charge, since the search stops where PBEsol shows no level of the defect's own for more electrons, so such a state isn't ruled out.", "HSE06 often makes so wide a gap too narrow, by a few tenths of an eV or, in the widest, by over 2 eV, so levels may lie further from one edge or both than is given, and one just inside the true gap may be missed."], "on_the_method": {"known_error": "This sort of defect wasn't checked systematically, but donors' levels deeper than 0.1 eV were 0.3 eV from measured ones on average, and anion vacancies' 0.5 eV."}}, "run_times": {"this_property": ["Our DFT code, r²SCAN single point (32 atoms, 32 k-points): 15 s on 4 vCPUs (Intel Xeon 6975P-C).", "Our DFT code, HSE06 single point with band energies (32 atoms, 18 k-points, bands at 1 k-point): 2.2 min on 16 vCPUs (Intel Xeon).", "Our DFT code, r²SCAN single point with band energies (32 atoms, 72 k-points, bands at 4 k-points): 41 s on 4 vCPUs (Intel Xeon Platinum 8488C).", "Our DFT code, r²SCAN DFPT Γ-point phonons, permittivity and Born charges with their ground state (32 atoms, 32 k-points, further k-points of its own for the field's response): 40 s on 16 vCPUs (AMD EPYC).", "pydefect, finite-size charge corrections, 11 runs: 2 s each on 4 vCPUs, summing to 22 s.", "Its runs, timed or not, include those on the perfect crystal, and the semilocal search for the defect's structures."]}}